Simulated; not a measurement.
{"formula": "Mg3Ag3Ga2", "space_group": "P-62m", "property": "electric field gradients and quadrupole couplings", "method": {"name": "r²SCAN", "program": "dft", "known_error": "In our tests on 74 crystals, 83 quadrupole couplings of various elements lay typically 10% from the measured ones, and within 25% four times in five, though small ones can be far off."}, "notes": ["The gradients are for atoms at rest. Vzz is the tensor's principal value of largest size. A coupling is the size of eQVzz/h, for the isotope's tabulated quadrupole moment Q (Stone, IAEA, INDC(NDS)-0833, 2021)."], "caution": "Some of these results are doubtful; see the notes after them.", "values": {"sites": {"Mg": {"Vzz_1e21_V_per_m2": 0.68, "asymmetry": 0.16, "isotope": "25Mg", "quadrupole_coupling_size_MHz": 3.28, "highest_NQR_line_MHz": 0.978}, "Ag": {"Vzz_1e21_V_per_m2": 8.88, "asymmetry": 0.14}, "Ga": {"Vzz_1e21_V_per_m2": 5.21, "asymmetry": 0.0, "Vzz_axis": "along c", "isotope": "69Ga", "quadrupole_coupling_size_MHz": 21.5, "highest_NQR_line_MHz": 10.8}}}, "structure": {"cell": {"a": 7.095, "c": 3.353}, "sites": [["Mg", "3f", 0.3809, 0, 0], ["Ag", "3g", 0.7599, 0, 0.5], ["Ga", "2d", "1/3", "2/3", 0.5]], "relaxed_in": "r²SCAN", "starting_structure": "a calculated one from the Alexandria database"}, "ground_state": {"method": "r²SCAN", "program": "dft", "energy_above_hull_meV_per_atom": 62, "magnetic_order": "none"}, "notes_on_the_results": {"notes": ["By Löwdin's projections, Ga's p orbital along the axis of Vzz holds 0.92 electrons, and the two across it 1.17 each on average. These counts move charge from anions to cations, so they compare only between sites with like neighbours, and to about 0.03 electron. In our tests such counts followed large changes of a gradient, but not always those of about 10%.", "At Mg and Ag, a coarser mesh of k-points may change the gradient by up to a quarter, or by 0.04 × 10²¹ V/m² where it is small."]}, "run_times": {"this_property": ["r²SCAN single point with electric field gradients (8 atoms, 3,456 k-points): 18 s on 16 vCPUs (AMD EPYC).", "r²SCAN single point with electric field gradients (8 atoms, 1,539 k-points): 34 s on 4 vCPUs (AMD EPYC).", "r²SCAN single point (8 atoms, 735 k-points): 22 s on 4 vCPUs (AMD EPYC).", "Together these used 8.5 vCPU-minutes."]}}